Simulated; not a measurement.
{"formula": "C12H10O4S2", "space_group": "P-1", "property": "spin–orbit splittings at the band edges", "method": {"name": "r²SCAN with spin–orbit coupling", "program": "dft", "known_error": "In our tests on 11 semiconductors with no atom heavier than tellurium, r²SCAN's split-off energies were typically 5% under the measured ones (in Carrier and Wei, arXiv:cond-mat/0403409), while its gaps are usually too narrow, and its spin splittings have had only one test against measurement (Sakano et al., arXiv:1205.3005)."}, "notes": ["The bands, and so the gap, were made self-consistent with spin–orbit coupling, with no atom moved.", "The crystal has an inversion, which with time reversal keeps every level twofold, so no band's spins are split.", "Coordinates of k are in the reciprocal axes of the conventional cell.", "The remaining notes are on the crystal's structure and ground state.", "In a crystal of molecules, the gap in r²SCAN+rVV10 was typically 35 to 45% narrower than by G₀W₀ in our tests."], "values": {"r²SCAN_gap_without_the_coupling_eV": 2.18, "r²SCAN_gap_with_the_coupling_eV": 2.18, "valence_top_at": "zone-boundary point k = (0.5, 0, 0)", "conduction_bottom_at": "zone-boundary point k = (0.5, 0.5, 0.5)", "valence_spin_splitting_meV": 0, "valence_spin_splitting_coefficient_α_eV_Å": 0, "conduction_spin_splitting_meV": 0, "conduction_spin_splitting_coefficient_α_eV_Å": 0}, "structure": {"cell": {"a": 3.777, "b": 5.884, "c": 13.473, "alpha": 79.19, "beta": 90.42, "gamma": 73.99}, "sites": [["C", "2i", 0.0664, 0.0171, 0.4502], ["C", "2i", 0.1062, 0.7432, 0.0906], ["C", "2i", 0.2167, 0.1887, 0.2784], ["C", "2i", 0.2598, 0.3441, 0.1841], ["C", "2i", 0.2694, 0.8447, 0.3998], ["C", "2i", 0.3558, 0.9416, 0.303], ["H", "2i", -0.0071, 0.6972, 0.025], ["H", "2i", 0.0531, 0.0806, 0.8975], ["H", "2i", 0.3496, 0.6539, 0.4324], ["H", "2i", 0.3942, 0.7358, 0.0805], ["H", "2i", 0.5162, 0.8373, 0.2522], ["O", "2i", 0.0753, 0.5758, 0.1814], ["O", "2i", 0.4424, 0.2728, 0.1164], ["S", "2i", 0.0178, 0.6985, 0.6241]], "relaxed_in": "r²SCAN+rVV10", "starting_structure": "a measured one from the Crystallography Open Database"}, "ground_state": {"method": "r²SCAN+rVV10", "program": "dft", "energy_above_hull_meV_per_atom": 221, "magnetic_order": "none"}, "notes_on_the_results": {"notes": ["Without the coupling, neither edge is a threefold level that lies clear of the other bands, so no split-off energy is given.", "The remaining notes are on the crystal's structure and ground state.", "Its volume ends 7% smaller than in the measured structure from which it began. The calculation leaves out thermal and zero-point expansion."]}, "run_times": {"this_property": ["r²SCAN single point, 2 runs (28 atoms): 6 s (40 k-points) and 10 s (160 k-points) on 16 vCPUs (AMD EPYC).", "r²SCAN single point with band energies, 3 runs (28 atoms, 40 k-points): from 7 s (bands at 15 k-points) to 10 s (bands at 136 k-points) on 16 vCPUs (AMD EPYC), summing to 25 s.", "r²SCAN+SOC single point with band energies (28 atoms, 40 k-points, with a search for the band edges over many further k-points): 15 s on 16 vCPUs (AMD EPYC).", "Together these used 15 vCPU-minutes."]}}